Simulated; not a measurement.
{"formula": "CrPd2Pt9", "space_group": "P4/mmm", "property": "orbital make-up of the electronic states", "method": {"name": "r²SCAN, with Löwdin's projections of the states", "program": "our DFT code", "known_error": "In our tests on 61 crystals, our DFT code and VASP agreed within 0.05 eV on a centre and 1 point on a share nine times in ten, but another choice of orbitals often changes a share by 10 to 60% of itself, and typically moves a centre by 0.1 eV, or by 0.3 for an early metal's d and 0.7 for a metal's p."}, "notes": ["Our DFT code projects the states on free atoms' orbitals, made orthogonal by Löwdin's method, and our own script averages over energy, so counts and shares are approximate.", "A shell's centre is the mean energy of the middle 80% of its filled states, over all its element's atoms, and its marks are the means around their 10% and 90% points. Its count includes its share of the bonds, so a formally empty shell has one too.", "Energies are from the Fermi level, and states are counted down to −12 eV, or −17 for Cr 3d. A shell may have gaps between its marks, so its centre is a mean and needn't be a level. Weight in a distant band can pull a mark far out, and the centre too.", "Densities of states are of both spins, and are converged to about 5%, except beside narrow peaks and in dips. Those at the Fermi level are averaged over about 0.1 eV, so beside a steep edge they take in its tail.", "The rest of the states lies in shells that aren't named, such as most elements' outer s, or in no orbital, as between the atoms. Most metals' empty p shells aren't projected on, so their neighbours' counts and shares take in part of that weight.", "These states are calculated without spin–orbit coupling, which would split Pt 5d.", "The remaining notes are on the crystal's structure and ground state.", "r²SCAN puts the magnetic metals Cr, Fe and Co too low in energy beside many of their compounds, so one that has been made can seem unstable, most of all where that element is among its competing phases.", "r²SCAN can give a metal moments that are too large, or that the real one lacks, and can choose the wrong order."], "caution": "The crystal's structure or ground state is in some doubt; see the notes after the results.", "structure": {"cell": {"a": 3.91, "c": 11.804}, "sites": [["Cr", "1a", 0, 0, 0], ["Pd", "2g", 0, 0, 0.332], ["Pt", "1c", 0.5, 0.5, 0], ["Pt", "2e", 0, 0.5, 0.5], ["Pt", "2h", 0.5, 0.5, 0.3308], ["Pt", "4i", 0, 0.5, 0.1616]], "relaxed_in": "r²SCAN", "starting_structure": "a calculated one from the Alexandria database"}, "values": {"filled_shells": {"Cr 3d": {"electrons_per_atom": 4.8, "centre_eV": -2.23, "lower_mark_eV": -5.4, "upper_mark_eV": -0.3}, "Pd 4d": {"electrons_per_atom": 9.2, "centre_eV": -2.79, "lower_mark_eV": -5.5, "upper_mark_eV": -0.5}, "Pt 5d": {"electrons_per_atom": 8.9, "centre_eV": -3.43, "lower_mark_eV": -6.0, "upper_mark_eV": -0.7}}, "states_at_the_fermi_level_per_eV_per_atom": 1.53, "mean_states_per_eV_per_atom_in_ranges_from_the_fermi_level": {"−1.5 to 0 eV": 1.3, "−0.3 to 0 eV": 1.58, "0 to 0.3 eV": 1.18, "0 to 1.5 eV": 0.57}, "shares_at_the_fermi_level_percent": {"Pt 5d": 71, "Pd 4d": 16, "Cr 3d": 8, "the rest": 5}, "states_at_the_fermi_level_per_eV_per_atom_of_its_element": {"Cr 3d": 1.55, "Pd 4d": 1.43, "Pt 5d": 1.46}}, "ground_state": {"method": "r²SCAN", "program": "our DFT code", "energy_above_hull_meV_per_atom": 1, "magnetic_order": "antiferromagnetic", "kind_of_order_is_decided_in_this_method": false}, "notes_on_the_results": {"notes": ["Within 1.5 eV of the Fermi level the density of states, per eV and atom and averaged over about 0.1 eV, is highest (1.59) at −0.10 eV. Within 1.5 eV of the Fermi level it is lowest (0.26) at the upper end of that range.", "The remaining notes are on the crystal's structure and ground state.", "The magnetic order is undecided, since the lowest states are too close to rank with confidence."]}, "run_times": {"this_property": ["Our DFT code, r²SCAN single point with density of states (24 atoms, 147 k-points, 864-point k-mesh for the density of states, spin-polarised): 2.9 min on 16 vCPUs (AMD EPYC)."]}}